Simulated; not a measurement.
{"formula": "MgInBi2", "space_group": "P4/mmm", "property": "relaxed structure and formation energy", "method": {"name": "r²SCAN+rVV10", "program": "our DFT code"}, "notes": ["The values with spin–orbit coupling rest on a further run, with no atom moved. All the others leave it out. In our tests on six compounds, our DFT code and VASP differed by 0.01 eV per atom on average in the coupling's effect on the formation energy.", "The hull is built from a list of measured and predicted phases of these elements, in the same method. Most of those were relaxed by a learned potential and then loosely by DFT, which in a few left the potential's cell as it was.", "Without spin–orbit coupling, which lowers free atoms of Tl, Pb, Bi and Po, the cohesive energy is too high.", "The states at the Fermi level are averaged over about 0.1 eV.", "The formation energy is relative to hcp Mg, fcc In and rhombohedral Bi.", "Our list of phases has no other structure of this formula, so none was compared."], "structure": {"cell": {"a": 3.489, "c": 9.149}, "sites": [["Mg", "1a", 0, 0, 0], ["In", "1b", 0, 0, 0.5], ["Bi", "2h", 0.5, 0.5, 0.2251]], "relaxed_in": "r²SCAN+rVV10", "before_relaxation": {"source": "a calculated one from the Alexandria database", "space_group": "P4/mmm", "cell": {"a": 3.423, "c": 9.908}, "sites": [["Mg", "1a", 0, 0, 0], ["In", "1b", 0, 0, 0.5], ["Bi", "2h", 0.5, 0.5, 0.2219]]}}, "values": {"formation_energy_eV_per_atom": -0.026, "energy_above_hull_meV_per_atom": 123, "cohesive_energy_eV_per_atom": 2.41, "band_gap_eV": 0.0, "states_at_fermi_level_per_eV_per_atom": 0.46, "unenhanced_sommerfeld_coefficient_mJ_per_K2_per_mol_of_atoms": 1.08, "density_g_per_cm3": 8.31, "volume_Å3_per_atom": 27.84, "magnetic_order": "none", "formation_energy_with_spin_orbit_eV_per_atom": -0.013, "band_gap_with_spin_orbit_eV": 0.0, "states_at_fermi_level_with_spin_orbit_per_eV_per_atom": 0.51, "dimensions_of_bonding": 3, "is_polar": false, "nearest_neighbours_Å": {"Mg–Bi": 3.21, "In–In": 3.49}, "neighbours": {"Mg": "8 Bi at 3.21 Å and 4 Mg at 3.49 Å", "In": "4 In at 3.49 Å and 8 Bi at 3.52 Å [cuboctahedron]", "Bi": "4 Mg at 3.21 Å, 4 Bi at 3.49 Å and 4 In at 3.52 Å [cuboctahedron]"}, "lowest_mixture_of_other_formulas": [{"formula": "InBi", "space_group": "F-43m", "share_of_atoms": 0.5, "formation_energy_eV_per_atom": -0.04, "structure_is_from": "the Materials Project"}, {"formula": "Mg3Bi2", "space_group": "P-3m1", "share_of_atoms": 0.417, "formation_energy_eV_per_atom": -0.31, "structure_is_from": "the Materials Project"}, {"formula": "Bi", "share_of_atoms": 0.083}], "energy_above_that_mixture_meV_per_atom": 123}, "notes_on_the_results": {"notes": ["DFT reaches this structure both by itself and after a learned potential has taken the relaxation's first steps. No distortion of lower symmetry was looked for, except any that an order of spins or orbitals brings, so the crystal may be unstable against one.", "The InBi in the mixture lies 13 meV per atom below a measured form, which is in space group P4/nmm (COD 9008957).", "No moments survive from a start with parallel spins."], "on_the_method": {"known_error": "On compounds with a large volume per atom in our tests, it missed measured formation enthalpies by 0.06 eV per atom and volumes by 1.7% on average. Its competing phases and elements may have used any of our builds. Put on one zero, their energies agreed within 0.13 meV per atom in nine of ten, but about one magnetic run in fifty ended in another state."}}, "run_times": {"relaxation_and_ground_state": ["The learned potential PET-MAD, first guess at the structure, which DFT may not use (4 atoms): 8 s on 4 vCPUs (AMD EPYC).", "Our DFT code, r²SCAN+rVV10 single point, 4 runs (4 atoms): from 4 s to 9 s (both of those: 100 k-points, spin-polarised) on 4 vCPUs (AMD EPYC), summing to 27 s.", "Our DFT code, r²SCAN+rVV10 relaxation, 3 runs (4 atoms): from 8 s (128 k-points, 4 steps) to 17 s (324 k-points, 9 steps) on 4 vCPUs (AMD EPYC), summing to 36 s.", "Our DFT code, r²SCAN+rVV10 relaxation (4 atoms, 1,960 k-points, 7 steps): 18 s on 16 vCPUs (AMD EPYC).", "Our DFT code, r²SCAN+rVV10 single point with band energies (4 atoms, 384 k-points, bands at 186 k-points): 11 s on 4 vCPUs (AMD EPYC).", "Our DFT code, r²SCAN+rVV10 single point with density of states (4 atoms, 1,600 k-points): 22 s on 4 vCPUs (AMD EPYC).", "Our DFT code, r²SCAN+rVV10+SOC single point with density of states (4 atoms, 1,600 k-points): 16 s on 16 vCPUs (AMD EPYC).", "Together these used 16 vCPU-minutes."]}}